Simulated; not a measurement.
{"formula": "CaV4O4(PO4)4", "space_group": "P-1", "property": "refractive index and optical absorption", "method": {"name": "r²SCAN+U by independent particles, moved to HSE06's gap, without excitons, local fields, phonons or spin–orbit coupling", "program": "dft", "known_error": "We have no test on magnets, and in our tests on 54 other crystals with direct gaps over 1.2 eV, it missed the refractive index measured below the gap by 3% on average."}, "notes": ["HSE06 can hold up moments and open a false gap in a compound that is really a metal, as many with one d electron or a mixed valence are.", "The onsets share the error of HSE06's gap. In our tests on seven magnetic oxides of Ti or V, HSE06's gap was 0.9 to 2.2 eV wider than the measured one.", "Coordinates of k are in the reciprocal axes of the conventional cell.", "The remaining notes are on the crystal's structure and ground state.", "r²SCAN+U can choose the wrong magnetic order, or give one to a crystal that really has none.", "A U can give moments to a compound with one d electron that really has none, as it does the metal SrVO₃, and VO₂, whose ions really pair."], "caution": "Some of these results are doubtful; see the notes after them.", "structure": {"cell": {"a": 5.326, "b": 7.23, "c": 10.143, "alpha": 98.91, "beta": 104.55, "gamma": 111.43}, "sites": [["Ca", "1a", 0, 0, 0], ["V", "1d", 0.5, 0, 0], ["V", "1h", 0.5, 0.5, 0.5], ["V", "2i", 0.2788, 0.7515, 0.2618], ["P", "2i", 0.0527, 0.9348, 0.6816], ["P", "2i", 0.4048, 0.5439, 0.8061], ["O", "2i", 0.108, 0.4355, 0.8219], ["O", "2i", 0.143, 0.8968, 0.8283], ["O", "2i", 0.1457, 0.276, 0.4272], ["O", "2i", 0.1332, 0.9442, 0.3191], ["O", "2i", 0.298, 0.864, 0.0975], ["O", "2i", 0.318, 0.0392, 0.6438], ["O", "2i", 0.3315, 0.6575, 0.4003], ["O", "2i", 0.3853, 0.5827, 0.6606], ["O", "2i", 0.4184, 0.5822, 0.1642], ["O", "2i", 0.4408, 0.2515, 0.0765]], "relaxed_in": "r²SCAN+U (U = 1 eV on V)", "starting_structure": "a calculated one from the Materials Project"}, "values": {"refractive_index_at_long_wavelengths": 2.14, "electronic_permittivity": 4.59, "refractive_index_at_589_nm": 2.29, "refractive_index_at_589_nm_by_polarisation": {"at 50° from b": 2.14, "at 15° from a": 2.27, "at 37° from c": 2.46}, "birefringence_at_long_wavelengths": 0.271, "birefringence_at_589_nm": 0.321, "abbe_number": null, "onset_of_direct_absorption_at_1_per_μm_eV": 2.54, "onset_above_band_gap_eV": 0.16, "onset_of_direct_absorption_at_10_per_μm_eV": 3.33, "direct_absorption_at_589_nm_per_μm": 0, "efficiency_of_an_ideal_solar_cell_0.5_μm_thick_by_direct_absorption_percent": 10.7}, "ground_state": {"method": "r²SCAN+U", "program": "dft", "energy_above_hull_meV_per_atom": 115, "magnetic_order": "ferromagnetic", "kind_of_order_is_decided_in_this_method": false}, "notes_on_the_results": {"notes": ["Every transition is moved up by 1.39 eV, which makes the least direct gap 2.42 eV, as in HSE06. The band gap in HSE06 is 2.37 eV, and without phonons nothing is absorbed between the two. The calculated cell is nearly 2 copies of a smaller one, whose bands it folds together, so the least direct gap here may be an indirect gap of that smaller cell.", "The transition across r²SCAN+U's least direct gap, at the zone-boundary point k = (0, 0.5, −0.5) in this cell's folded zone, is forbidden or nearly so: its Kane energy 2|p|²/m is under 0.01 eV. The first transition at that point whose mean Kane energy is 1 eV or more lies 1.38 eV higher.", "Some polarisation reaches 1 per μm at 2.49 eV, and at 2.61 eV all of them do, a spread of 0.11 eV. The first polarisation lies at 46° from a and the last at 37° from c, 68° apart.", "Up to 9 eV, the mean ε₂, smoothed by 0.1 eV, has a peak of 6.0 at 4.4 eV.", "The mean index rises by 0.1798 from 656 to 486 nm, for an Abbe number of 7.2, which doesn't count, since the crystal absorbs at or near those wavelengths.", "Sunlight (AM1.5G) offers 7.9 mA/cm² above the band gap of 2.37 eV, of which a film 500 nm thick on a mirror, with no reflection at its front, absorbs 5.6. With only the radiative loss of a perfect absorber with that gap, a film's efficiency would be 10.7%. That is as uncertain as the absorption near the edge.", "The shift exceeds the gap that it corrects, so the strength of the absorption near the edge is uncertain. Where that absorption is strong, the index is uncertain too, even at long wavelengths. In a magnet one shift for all transitions is crude, and those within an ion's own shell, which colour many such crystals, are missing.", "The remaining notes are on the crystal's structure and ground state.", "The magnetic order is undecided, since the lowest states are too close to rank with confidence.", "The gap depends on the order: in r²SCAN+U and on the same k-points, another state, with opposed spins and no net moment, has a gap that is 0.09 eV wider."]}, "run_times": {"this_property": ["HSE06 single point with band energies (29 atoms, 24 k-points, bands at 8 k-points, spin-polarised): 88 s on 16 vCPUs (AMD EPYC).", "r²SCAN+U single point with independent-particle optics (29 atoms, 120 k-points, 205 bands, k·p interpolation between the k-points, spin-polarised): 1.9 min on 16 vCPUs (AMD EPYC).", "r²SCAN+U single point with independent-particle optics (29 atoms, 120 k-points, 1 k-point for the optics, 61 empty bands, spin-polarised): 2.1 min on 16 vCPUs (AMD EPYC).", "Together these used 87 vCPU-minutes."]}}